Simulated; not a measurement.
{"formula": "Y3HfAl8", "space_group": "R3m", "property": "electric field gradients and quadrupole couplings", "method": {"name": "r²SCAN", "program": "dft", "known_error": "In our tests on 74 crystals, 83 quadrupole couplings of various elements lay typically 10% from the measured ones, and within 25% four times in five, though small ones can be far off."}, "notes": ["The gradients are for atoms at rest. Vzz is the tensor's principal value of largest size. A coupling is the size of eQVzz/h, for the isotope's tabulated quadrupole moment Q (Stone, IAEA, INDC(NDS)-0833, 2021). A site's number counts its element's sites in the structure's order.", "Spin–orbit coupling is left out, which can move the gradients at and beside Hf. In our tests it moved some heavy elements' by next to nothing, and Bi's in Bi₂Se₃ by over half."], "caution": "Some of these results are doubtful; see the notes after them.", "structure": {"cell": {"a": 5.473, "c": 26.859}, "sites": [["Y", "3a", 0, 0, 0], ["Y", "3a", 0, 0, 0.1257], ["Y", "3a", 0, 0, 0.5016], ["Hf", "3a", 0, 0, 0.6258], ["Al", "3a", 0, 0, 0.3129], ["Al", "3a", 0, 0, 0.8134], ["Al", "9b", 0.1664, 0.8336, 0.8984], ["Al", "9b", 0.1677, 0.8323, 0.3946]], "relaxed_in": "r²SCAN", "starting_structure": "a calculated one from the Alexandria database"}, "values": {"sites": {"Y1": {"Vzz_1e21_V_per_m2": 1.89, "asymmetry": 0.0}, "Y2": {"Vzz_1e21_V_per_m2": -0.41, "asymmetry": 0.0}, "Y3": {"Vzz_1e21_V_per_m2": -2.06, "asymmetry": 0.0}, "Hf": {"Vzz_1e21_V_per_m2": -0.32, "asymmetry": 0.0, "isotope": "177Hf", "quadrupole_coupling_size_MHz": 26.0, "highest_NQR_line_MHz": 5.58}, "Al1": {"Vzz_1e21_V_per_m2": 0.55, "asymmetry": 0.0, "Vzz_axis": "along c", "isotope": "27Al", "quadrupole_coupling_size_MHz": 1.93, "highest_NQR_line_MHz": 0.58}, "Al2": {"Vzz_1e21_V_per_m2": 1.46, "asymmetry": 0.0, "Vzz_axis": "along c", "isotope": "27Al", "quadrupole_coupling_size_MHz": 5.17, "highest_NQR_line_MHz": 1.55}, "Al3": {"Vzz_1e21_V_per_m2": 0.91, "asymmetry": 0.51, "Vzz_axis": "at 34° to its shortest bond (to Al)", "isotope": "27Al", "quadrupole_coupling_size_MHz": 3.23, "highest_NQR_line_MHz": 0.926}, "Al4": {"Vzz_1e21_V_per_m2": 1.05, "asymmetry": 0.43, "Vzz_axis": "at 35° to its shortest bond (to Al)", "isotope": "27Al", "quadrupole_coupling_size_MHz": 3.73, "highest_NQR_line_MHz": 1.08}}}, "ground_state": {"method": "r²SCAN", "program": "dft", "energy_above_hull_meV_per_atom": 26, "magnetic_order": "none"}, "notes_on_the_results": {"notes": ["By Löwdin's projections, Al2's p orbital along the axis of Vzz holds 0.66 electrons, and the two across it 0.85 each on average; Al3's p orbital along the axis of Vzz holds 0.67 electrons, and the two across it 0.83 each on average; Al4's p orbital along the axis of Vzz holds 0.67 electrons, and the two across it 0.84 each on average. These counts move charge from anions to cations, so they compare only between sites with like neighbours, and to about 0.03 electron. In our tests an imbalance of under 0.2 electron followed the gradient poorly.", "At Y1, Y2, Y3 and Hf, a coarser mesh of k-points may change the gradient by up to a quarter, or by 0.04 × 10²¹ V/m² where it is small."]}, "run_times": {"this_property": ["r²SCAN single point with electric field gradients (12 atoms, 864 k-points): 12 s on 16 vCPUs (AMD EPYC).", "r²SCAN single point with electric field gradients (12 atoms, 500 k-points): 25 s on 4 vCPUs (AMD EPYC).", "r²SCAN single point (12 atoms, 500 k-points): 34 s on 4 vCPUs (AMD EPYC).", "Together these used 7.1 vCPU-minutes."]}}